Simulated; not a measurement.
{"step": "SiH3I* → SiH3* + I*", "covered_by": "Si*, 21 in the cell, or 15.4 a nm²", "face": "C54-TiSi₂(111)", "about": "Part of a network of reactions for the thermal atomic layer deposition of TiSi2 on itself. The slab was cut from the crystal at rev-vdW-DF2's lattice (a = 4.805, b = 8.267, c = 8.541 Å), and is 6.9 Å thick, with its lowest 42% of atoms held and Si outermost. In rev-vdW-DF2 it had the lowest surface energy of 26 endings of 9 low-index faces that aren't polar, each in its smallest cell, at chemical potentials midway between those of the film's equilibria with its two neighbouring solids. In rev-vdW-DF2's tests of this slab with Cl, CO and an adatom, a finer k-mesh than the energies' moved an energy of adsorption by up to 0.01 eV (1.1%), a wider cell (where the site was the same) by 0.006 eV (0.5%), and more held layers by 0.04 eV (3.5%), where the percentages are of those energies' mean size. The film is taken to be this form of the crystal, though it may grow in another, or be amorphous.", "method": "Plane-wave PAW DFT in our DFT code. rev-vdW-DF2 made the structures and vibrations, from starts that learned potentials proposed, and r²SCAN+rVV10, optB88-vdW and RPBE are single points on those structures. optB88-vdW is close kin to rev-vdW-DF2, so their agreement shows little. RPBE has no dispersion, so it binds large fragments too weakly, to the slab and to each other. A star marks what is adsorbed. Energies are electronic, with no zero-point energy unless they say so. PET-MAD ran with D3 dispersion. The slab is Ti24Si48, with its lowest 30 atoms held, in a cell of 1.36 nm² by 27.5 Å, with a dipole correction. Its k-mesh is 2×2 shifted for structures and 3×3 for energies, which are extrapolated from a Gaussian smearing of 0.2 eV. Each energy had a search for lower electronic states. rev-vdW-DF2's also tested for a magnet, and the other methods have spin only where it found one. In a bond or a structure the slab's atoms are marked (s) and the layer's (l), and z is from the slab's highest atom under the layer alone. Atoms count as bonded within 1.22 times the sum of their covalent radii plus 0.1 Å, and hollows of different stacking aren't told apart. Wavenumbers are with the slab held still, so by the reduced mass the stretch of a bond to one of its atoms is too low, by up to about half where that atom is much the lighter. The layer is held still too, so the stretch of a heavy atom's bond to one of its light atoms can be several times too low. The layer serves as the surface. Its atoms stay near their places in the lowest arrangement found in which all touch the slab, and none of the slab's moves by over about 1.8 Å. Each energy is taken against that layer alone. Whatever the equation names is added to the whole layer. Whether such a layer would form, or last at a process's temperature, isn't tested here. Each reactant and product is at its lowest found, in a cell of its own with the whole layer. But SiH3I* was sought by landing the free molecule, so a lower form may lie behind a barrier. A path may pass through such a form, and the values still count from the given one.", "the_layer_alone_in_rev-vdW-DF2": {"copies_by_their_bonds": {"Si to 2 Si and 1 Ti": 6, "Si to 4 Si and 2 Ti": 5, "Si to 1 Si": 3, "Si to 2 Si": 2, "Si to 1 Si and 1 Ti": 2, "no bond to the slab": 1, "Si to 3 Si and 2 Ti": 1, "Si to 3 Si and 1 Ti": 1}, "contacts_of_bonding_length_between_copies": {"Si–Si": 29}, "it_rebuilds_the_face": "It moves atoms of the slab by up to about 1.3 Å."}, "search": "The learned potential PET-MAD began 18 scans and 40 guesses with the bonds half made, and refined the lowest. DFT tried 3 of its lowest paths, and a lower one may exist. Moves between sites are taken to be faster than the step.", "known_errors": ["Against 15 barriers of small molecules on Ru, Rh, Ir and NiAl, derived from measurements (three are those of functionals that match molecular beams, one of them RPBE), the mean absolute error was 0.41 eV (46% of the mean size) in rev-vdW-DF2, 0.50 (55%) in r²SCAN+rVV10, 0.35 (39%) in optB88-vdW and 0.16 (18%) in RPBE. On average rev-vdW-DF2 put the 7 from the gas 0.56 eV (77%) too low, the 5 splittings on the surface 0.29 eV (31%) too low and the 3 recombinations 0.28 eV (22%) too high. In rev-vdW-DF2, 29 differences between them of over 0.2 eV (0.87 on average) were 58% off, and 86% had the right sign. So rev-vdW-DF2 missed our pass mark (0.2 eV and 25%, with differences under 50% off and 85% right in sign). RPBE met it. Trends between faces are barely tested. No measured case had a halogen, a precursor or a large ligand, or was on Mo or a silicide.", "That check is of clean faces. Among spectators only two values were checked, water's binding among O on Ru and CO's barrier to burning among O on Rh (with 0.44 of a layer, against the measured 0.5), and the mean absolute error was 0.18 eV (20% of the mean size) in rev-vdW-DF2, 0.33 (37%) in r²SCAN+rVV10, 0.18 (21%) in optB88-vdW and 0.27 (30%) in RPBE. These are too few for a pass.", "A lower arrangement may exist. A fragment that is no step's reactant has seldom had such a start.", "Of 161 random states and tops on covered faces, a search twice as long from another seed found one lower by over 0.1 eV for 29 (18%), by 1.12 eV at most, and only a higher one for 25. It found one for 1 of the 2 that had none.", "In 14 random cases with no spin in the narrower cells, VASP's r²SCAN+rVV10 gave the saddles' heights over their two ends within 0.008 eV of this program's on average (1.0% of their mean size), and 0.04 eV at worst."], "outcome": "The top is a saddle that was converged on DFT's forces, with a negative curvature along its mode. DFT relaxations from its two sides gave the structures before and after it. Those could stop at 0.05 eV/Å, so either may be a shelf and no true minimum.", "top_above_the_reactants_eV": {"covered": {"rev-vdW-DF2": 0.39, "r²SCAN+rVV10": 0.39, "optB88-vdW": 0.49, "RPBE": 0.44, "range": "0.10 eV, 23% of their mean size (0.10 eV without RPBE)"}}, "top_above_the_free_molecule_eV": {"covered": {"rev-vdW-DF2": -0.12, "r²SCAN+rVV10": -0.08, "optB88-vdW": -0.09, "RPBE": 0.63, "range": "0.75 eV, 326% of their mean size (0.04 eV without RPBE)", "signs": "differ, but only by RPBE's"}, "clean": {"r²SCAN+rVV10": -0.04, "optB88-vdW": -0.11, "RPBE": 0.58}}, "top_above_the_products_eV": {"covered": {"r²SCAN+rVV10": 2.05, "optB88-vdW": 2.18, "RPBE": 1.84}, "clean": {"r²SCAN+rVV10": 1.05, "optB88-vdW": 0.93, "RPBE": 0.88}}, "reaction_energy_eV": {"covered": {"r²SCAN+rVV10": -1.65, "optB88-vdW": -1.69, "RPBE": -1.4, "signs": "agree"}}, "rise_of_the_top_from_the_clean_face_eV": {"rev-vdW-DF2": 0.0, "r²SCAN+rVV10": -0.04, "optB88-vdW": 0.02, "RPBE": 0.05, "range": "0.09 eV, of values near zero (0.06 eV without RPBE)", "signs": "differ, but only by RPBE's"}, "rates": {"about": "By transition-state theory, at kT/h over the highest in free energy of the top and the two sides, with no tunnelling, diffusion or count of equivalent paths. Where two fragments meet, a constant is per site, and is to be multiplied by both coverages. The adsorbate's atoms vibrate harmonically on a rigid slab, with imaginary modes and those under 50 cm⁻¹ raised to that, which understates the entropy of what is loosely bound. They leave out the layer's own vibrations and the entropy of its arrangements.", "°C": [200, 300, 400], "forward": {"rev-vdW-DF2_zero_point_change_to_the_top_eV": -0.03, "rev-vdW-DF2_prefactor_over_the_top_at_300_°C_per_s": "1.0e+12", "log10_rate_constant_per_s": {"rev-vdW-DF2": [8.2, 8.9, 9.3], "r²SCAN+rVV10": [8.1, 8.8, 9.3], "optB88-vdW": [7.0, 7.9, 8.5], "RPBE": [7.6, 8.4, 8.9], "range": [1.2, 1.0, 0.8], "range_without_RPBE": [1.2, 1.0, 0.8]}}, "backward": {"rev-vdW-DF2_zero_point_change_to_the_top_eV": -0.01, "rev-vdW-DF2_prefactor_over_the_top_at_300_°C_per_s": "4.9e+12", "log10_rate_constant_per_s": {"rev-vdW-DF2": [-8.2, -4.5, -2.0], "r²SCAN+rVV10": [-9.0, -5.2, -2.6], "optB88-vdW": [-10.5, -6.4, -3.6], "RPBE": [-6.9, -3.4, -1.0], "range": [3.6, 3.0, 2.6], "range_without_RPBE": [2.3, 1.9, 1.6]}}, "from_the_gas": {"about": "Of an ideal gas that is trapped at every collision, and then either leaves or takes this step, on 15 sites a nm².", "collisions_per_site_and_s_at_10_Pa": [6400.0, 5800.0, 5400.0], "log10_chance_per_collision": {"rev-vdW-DF2": [-2.5, -2.6, -2.6], "r²SCAN+rVV10": [-2.9, -2.9, -2.8], "optB88-vdW": [-2.8, -2.8, -2.8], "RPBE": [-10.5, -9.1, -8.2], "range": [8.0, 6.5, 5.6], "range_without_RPBE": [0.4, 0.3, 0.2]}}}, "in_rev-vdW-DF2": {"apart": {"SiH3I*": "no bond to the slab", "I*": "I to 1 Si", "SiH3*": "Si to 1 Si"}, "along_the_path": {"before": {"eV_against_the_top_on_the_structures_mesh": -0.34, "parting_Si1–I5_Å": 2.48, "bonded": "no bond to the slab"}, "top": {"eV_against_the_top_on_the_structures_mesh": 0.0, "parting_Si1–I5_Å": 2.68, "bonded": "Si to 1 Si; I to 1 Si"}, "after": {"eV_against_the_top_on_the_structures_mesh": -1.23, "parting_Si1–I5_Å": 4.18, "bonded": "Si to 1 Si; I to 1 Si"}}, "at_the_top": {"bonds_to_the_slab_Å": {"Si1–Si(l)": [2.9], "I5–Si(l)": [2.75]}, "own_bonds_Å": {"Si1–H2": 1.5, "Si1–H3": 1.49, "Si1–H4": 1.49, "Si1–I5": 2.68}, "bader_charge_e": -0.01, "bader_charges_e": {"Si1": 2.24, "H2": -0.65, "H3": -0.63, "H4": -0.63, "I5": -0.34}, "work_function_eV": {"the_layer_alone": 4.68, "with_it": 4.48}, "wavenumbers_cm-1": "134i 28 47 57 96 187 233 469 485 761 875 967 2098 2103 2155", "structure_Å": "Si1 0.00 0.00 3.94; H2 -0.18 0.01 5.43; H3 -0.13 1.42 3.52; H4 1.29 -0.71 3.68; I5 -2.23 -1.49 3.95; Si(l) -0.09 -0.13 1.04; Si(l) -2.97 -2.89 1.71"}}, "notes": ["SiH3I* is taken as it lands from the gas, with no full bond from its Si to the slab. A form with one may be much lower, and may be the one in which it lands on another face.", "In RPBE the reactant lies above the free molecule at this structure, so barriers and rates from that state mean little there."], "doubts": ["Some of these results are doubtful; see the notes after them."], "notes_on_the_results": {"doubts": ["I* moves distant atoms of the slab or the layer by up to 0.5 Å, so its energy may include a change of the face itself.", "SiH3* moves distant atoms of the slab or the layer by up to 1.43 Å, so its energy may include a change of the face itself.", "The top moves distant atoms of the slab or the layer by up to 0.41 Å, so its energy may include a change of the face itself.", "The layer itself may not last. In rev-vdW-DF2 a structure of it in which a copy rose out of contact with the slab lay 0.75 eV lower, and was set aside."]}, "run_times": ["a search for a fragment's layers with the learned potential PET-MAD (102 atoms): 2,171 s on 16 vCPUs (AMD EPYC).", "anneals by molecular dynamics, and relaxations with a learned potential, and not DFT (93 atoms): 103 s on one shared H100.", "relaxations with a learned potential, and not DFT (93 atoms): 2 s on one shared H100.", "rev-vdW-DF2 relaxation of a slab in our DFT code, 8 runs (93 atoms): 78 to 220 s each on 16 vCPUs (AMD EPYC, Intel Xeon).", "rev-vdW-DF2 single point on a slab in our DFT code, with a search for lower electronic states, 4 runs (93 to 98 atoms): 32 to 610 s each on 16 vCPUs (AMD EPYC, Intel Xeon).", "a search for a fragment's poses with the learned potential PET-MAD (98 atoms): 240 s on 16 vCPUs (AMD EPYC).", "a search for a step's saddles with the learned potential PET-MAD (98 atoms): 1,128 s on 16 vCPUs (AMD EPYC).", "rev-vdW-DF2 search for a saddle and its ends in our DFT code, with the learned potential PET-MAD choosing the steps (98 atoms): 1,731 s on 16 vCPUs (AMD EPYC).", "r²SCAN+rVV10 single point on a slab in our DFT code, with a search for lower electronic states, 2 runs (93 to 98 atoms): 226 to 422 s each on 16 vCPUs (Intel Xeon).", "optB88-vdW single point on a slab in our DFT code, with a search for lower electronic states, 2 runs (93 to 98 atoms): 78 to 98 s each on 16 vCPUs (Intel Xeon).", "RPBE single point on a slab in our DFT code, with a search for lower electronic states, 2 runs (93 to 98 atoms): 43 to 71 s each on 16 vCPUs (AMD EPYC, Intel Xeon).", "rev-vdW-DF2 force constants of an adsorbate by finite differences in our DFT code (98 atoms): 1,220 s on 16 vCPUs (Intel Xeon)."]}